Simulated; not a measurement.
{"formula": "Cs4CrS4", "space_group": "P4_2/nmc", "property": "magnetocrystalline anisotropy and orbital moments", "method": {"name": "r²SCAN with spin–orbit coupling, in the projected form, by second variation", "program": "dft", "known_error": "Our tests hardly cover such a crystal, and so don't give its error. r²SCAN has no unique form for spins that can tilt. On 60 random magnets with small cells, in the DFT code but with older PAW data and coarser k-meshes, the spin–orbit part in its multicollinear form, which we trust less, differed from the projected form's by a median of 21%, and had the other sign for 6. In the projected form, second variation came within 10% of self-consistent runs for 56 of the 58 of those that had both."}, "notes": ["These values belong to the calculated collinear order, which may well not be the real one, and another order would have others.", "The anisotropy is for 0 K, and includes the dipolar energy. We haven't tested the orbital moments against measurements.", "The remaining notes are on the crystal's structure and ground state.", "Without a U, the gap in r²SCAN+rVV10 of a compound with moments on an open d shell can be several times too narrow.", "r²SCAN+rVV10 can choose the wrong magnetic order, or give one to a crystal that really has none."], "caution": "Some of these results are doubtful; see the notes after them.", "values": {"anisotropy_constant_MJ_per_m3": -0.0074, "anisotropy_energy_meV_per_magnetic_atom": -0.015, "easy_plane_at_right_angles_to": "c", "direction_is_clear_of_the_known_error": false, "orbital_moments_μB": {"spins along c": {"Cr": -0.023}, "spins along a": {"Cr": -0.027}}}, "structure": {"origin_choice": 2, "cell": {"a": 9.44, "c": 7.169}, "sites": [["Cs", "8g", 0.25, 0.0335, 0.6062], ["Cr", "2a", 0.75, 0.25, 0.75], ["S", "8g", 0.25, 0.5566, 0.08]], "relaxed_in": "r²SCAN+rVV10", "starting_structure": "a calculated one from the Alexandria database"}, "ground_state": {"method": "r²SCAN+rVV10", "program": "dft", "energy_above_hull_meV_per_atom": 0, "magnetic_order": "antiferromagnetic", "kind_of_order_is_decided_in_this_method": false}, "notes_on_the_results": {"notes": ["In the calculated order, spins are parallel out to 7.17 Å, and opposed in all of the Cr–Cr pairs at 7.58 Å and in none at 9.44 Å. The real crystal's pattern can be another.", "These values may be far off, even in sign, since it is an insulator whose Cr has 2 of one spin's d orbitals, and none of the other's, over 80% full.", "Spin–orbit coupling is added to the collinear state by second variation. In r²SCAN the spin moments within atomic spheres are Cr ±1.81 μB. Without spin–orbit coupling, and on a rough k-mesh, the gap is about 1.4 eV.", "The spins come out lying in the plane at right angles to c. Along c they cost 0.0147 meV per magnetic atom more, so K = −0.0074 MJ/m³. K is less than semilocal functionals usually miss by in an insulator, so which direction is easier isn't settled.", "In meV per magnetic atom, the energy along a less that along c is made of −0.0165 from spin–orbit coupling in second variation and +0.0018 from the dipolar fields between the atoms (without a sample's shape). Half the change in each element's spin–orbit energy is Cs −0.0023, Cr −0.0118, S −0.0021. That splits what two elements cause together equally between them, and would add up to the first part if second order were exact.", "Orbital moments are means over a site's atoms, projected on orthogonalised (Löwdin) atomic orbitals, in second variation, and positive where parallel to the atom's spin.", "The dipolar part is summed over the spin density of the run without spin–orbit coupling. It leaves out each atom's field on itself, taking an atom to be all the points that lie nearest to it. With touching spheres as the atoms, it would be +0.0026 meV per magnetic atom, in place of +0.0018.", "In its projected form, r²SCAN sees the spin density only along the direction that is being tested, so a tilt of the spins away from that direction has no exchange field.", "The finest k-mesh has 128 points, with a smearing of 0.05 eV. The directions are compared by their free energies at that smearing. The PAW data and the cutoff, of 528 eV, are the defaults of the DFT code.", "The remaining notes are on the crystal's structure and ground state.", "The magnetic order is undecided, since the lowest states are too close to rank with confidence. The spins lie 7.2 Å or more apart and hardly couple, so they would be paramagnetic at all but the lowest temperatures.", "The gap depends on the order: in r²SCAN+rVV10 and on the same k-points, another state, with a net moment of 2.0 μB per formula unit, has a gap that is 0.12 eV narrower."]}, "run_times": {"this_property": ["r²SCAN single point (18 atoms, 16 k-points, spin-polarised): 10 s on 8 vCPUs (Intel Xeon).", "NumPy and SciPy, dipolar sum over the spin density: 16 s on 8 vCPUs (Intel Xeon).", "r²SCAN single point with force-theorem magnetic anisotropy, continued from the converged state, 2 runs (18 atoms, 16 k-points, spin-polarised): 24 s and 64 s (128-point k-mesh for the non-self-consistent bands) on 8 vCPUs (Intel Xeon).", "Together these used 15 vCPU-minutes."]}}